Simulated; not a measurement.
{"formula": "Ba5Se4S", "space_group": "Immm", "property": "point defect", "of": {"defect": "N on Se's site", "site": ["Se", "4j", 0.5, 0, 0.0996]}, "method": {"name": "r²SCAN+rVV10 supercell at one k-point, searched from several starting structures in PBEsol, corrected for its size, and set against HSE06's band edges", "program": "VASP 6.6.1, with our DFT code for the band edges and the permittivity, and pydefect 0.10.1 for the correction", "known_error": "Twenty-four acceptors' levels were 0.26 eV from measured ones on average, and mostly too deep; formation energies were 0.5 eV off for Schottky and Frenkel pairs, nearly all in halides, and a like calculation of neutral oxygen vacancies was 0.8 eV off."}, "notes": ["Charges from +3 to −1 were calculated, in a supercell of 50 atoms whose images lie 11.4 Å apart. There, at one mean-value k-point, away from Γ, VASP relaxed 18 defect structures with PBEsol, and then, with r²SCAN+rVV10, the best at each charge that the defect held. A relaxation stops, often at its first step in the second functional, once it is predicted to gain under 4 meV more in the first or 8 meV in the second, and that gain is counted. One that runs out of steps may have up to 50 meV left. The size correction (after Kumagai and Oba) uses a static permittivity of 12.1 to 12.5 by axis. Of two sites it is on the one that is lowest at a charge of −1, by 0.09 eV in PBEsol. Its other charges were started only there, and on another site its levels may differ.", "N₂ is taken as no richer than at 1000 K and 1 bar, and all else is at 0 K.", "Each charge's spin was chosen at a k-point that splits degenerate levels, and in PBEsol unless another came close there, so a higher one may be the true one. Only the nearest neighbours are listed, so longer bonds may be left out. HSE06 often makes so wide a gap too narrow, by a few tenths of an eV or, in the widest, by over 2 eV, so levels may lie further from one edge or both than is given, and one just inside the true gap may be missed. The edges' error also passes into the formation energies of charged states, and of those with a shallow or localised carrier.", "The remaining notes are on the crystal's structure and ground state.", "The gap in r²SCAN+rVV10 is typically 20 to 30% too narrow, by our tests."], "structure": {"cell": {"a": 4.64, "b": 6.57, "c": 23.216}, "sites": [["Ba", "2a", 0, 0, 0], ["Ba", "4i", 0, 0, 0.2007], ["Ba", "4i", 0, 0, 0.4036], ["Se", "4j", 0.5, 0, 0.0996], ["Se", "4j", 0.5, 0, 0.3016], ["S", "2d", 0.5, 0, 0.5]], "relaxed_in": "r²SCAN+rVV10", "starting_structure": "a calculated one from the Alexandria database"}, "values": {"host_band_gap_eV": 2.84, "stable_charges": [1, 0, -1], "transition_levels": [{"charges": "+1/0", "above_valence_band_eV": 0.71, "below_conduction_band_eV": 2.13}, {"charges": "0/-1", "above_valence_band_eV": 1.73, "below_conduction_band_eV": 1.11}], "formation_energy_with_fermi_level_at_valence_band_top_eV": {"+1": 1.0, "0": 1.71, "-1": 3.44}, "formation_energy_with_fermi_level_in_mid_gap_eV": 1.71, "growth_for_these_energies": {"favours_the_defect": "most", "chemical_potentials_from_elements_at_0_K_eV": {"N": -1.03, "Se": -4.33}, "in_equilibrium_with": ["N₂ gas at 1000 K and 1 bar", "solid BaSe from the Materials Project", "solid Ba₁₂N₇ from our own calculations"]}, "unpaired_electrons": {"+1": 2, "0": 1, "-1": 0}, "capture_of_a_carrier": {"charge_before": -1, "captures": "hole", "zero_phonon_line_eV": 1.73, "relaxation_energy_eV": 0.61, "mean_phonon_energy_meV": 15, "huang_rhys_factor": 39.4, "classical_barrier_to_nonradiative_capture_eV": 0.52, "emission_peak_if_radiative_eV": 1.12, "emission_width_at_300_K_eV": 0.42}}, "ground_state": {"method": "r²SCAN+rVV10", "program": "our DFT code", "energy_above_hull_meV_per_atom": 4, "magnetic_order": "none"}, "notes_on_the_results": {"notes": ["Aligned by the mean electrostatic potential, HSE06's valence-band top lies 0.33 eV below r²SCAN+rVV10's, and its conduction-band bottom 0.27 eV above r²SCAN+rVV10's, whose gap is 2.24 eV with the supercell's settings. Unless it is said below, a deep level stays put while those edges move, so its depth changes by that edge's shift.", "At a charge of −1, it has 6 Ba at 2.88 to 3.04 Å, where Se had 6 Ba at 3.29 Å. At a charge of 0, with one unpaired electron and 87% of the atoms' spin on one N, it has 5 Ba at 2.59 to 3.20 Å, where Se had 6 Ba at 3.29 Å (of which 1 Ba is now 3.82 Å away), and lies 0.4 Å off the site. At a charge of +1, with two unpaired electrons and 92% of the atoms' spin on one N, it has 6 Ba at 3.13 to 3.43 Å, where Se had 6 Ba at 3.29 Å.", "These energies put the crystal 4 meV per atom above its competing phases of other formulas, which is within the functional's error, so it is taken as level with them, which narrows the chemical potentials' range or fixes them.", "At a charge of −1 the defect can capture a hole from the valence-band top, which frees 1.73 eV. The atoms then move, by 6.5 amu^½ Å in mass-weighted distance, and give 0.61 eV to phonons, so the emission peaks at 1.12 eV. Of that relaxation, 0.22 eV is the correction for the cell's size, mostly for the ions' polarisation beyond it. The motion and its forces are only those within the cell. By the forces that set off that motion, the phonons' mean energy is 15 meV, and so the Huang–Rhys factor is 39. That makes the band 0.23 eV wide at half its height in the cold, and 0.42 eV at 300 K. The two states' parabolas cross 0.52 eV up, which is the classical barrier to capture without light. Any error in HSE06's gap passes into these energies. Stiff modes rule the phonons' mean energy, so the Huang–Rhys factor is a lower bound. In our tests in GaN, this method's emission peaks were 0.15 to 0.9 eV too low."]}, "run_times": {"this_property": ["Our DFT code, r²SCAN single point, 2 runs (10 atoms): 9 s (25 k-points) and 16 s (120 k-points) on 4 vCPUs (AMD EPYC).", "Our DFT code, r²SCAN single point with band energies, 2 runs (10 atoms, 25 k-points): 10 s (bands at 13 k-points) and 20 s (bands at 59 k-points) on 4 vCPUs (AMD EPYC).", "Our DFT code, HSE06 single point with band energies (10 atoms, 25 k-points, bands at 4 k-points): 1.9 min on 16 vCPUs (Intel Xeon).", "Our DFT code, r²SCAN single point with band energies (10 atoms, 64 k-points, bands at 4 k-points): 31 s on 4 vCPUs (Intel Xeon).", "Our DFT code, r²SCAN DFPT Γ-point phonons, permittivity and Born charges with their ground state (10 atoms, 40 k-points, further k-points of its own for the field's response): 61 s on 16 vCPUs (Intel Xeon).", "pydefect, finite-size charge corrections, 20 runs: 2 to 3 s each on 4 vCPUs (AMD EPYC), summing to 49 s.", "Its runs, timed or not, include those on the perfect crystal, and any on an element, but not those behind its hull of competing phases."]}}